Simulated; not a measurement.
{"formula": "AgIn", "space_group": "C2/m", "property": "orbital make-up of the electronic states", "method": {"name": "r²SCAN, with Löwdin's projections of the states", "program": "our DFT code", "known_error": "In our tests on 61 crystals, our DFT code and VASP agreed within 0.05 eV on a centre and 1 point on a share nine times in ten, but another choice of orbitals often changes a share by 10 to 60% of itself, and typically moves a centre by 0.1 eV, or by 0.3 for an early metal's d and 0.7 for a metal's p."}, "notes": ["Our DFT code projects the states on free atoms' orbitals, made orthogonal by Löwdin's method, and our own script averages over energy, so counts and shares are approximate.", "A shell's centre is the mean energy of the middle 80% of its filled states, over all its element's atoms, and its marks are the means around their 10% and 90% points. Its count includes its share of the bonds, so a formally empty shell has one too.", "Energies are from the Fermi level, and states are counted down to −12 eV, or −17 for In 5s and In 5p. A shell may have gaps between its marks, so its centre is a mean and needn't be a level. Weight in a distant band can pull a mark far out, and the centre too.", "Densities of states are of both spins, and are converged to about 5%, except beside narrow peaks and in dips. Those at the Fermi level are averaged over about 0.1 eV, so beside a steep edge they take in its tail.", "The rest of the states lies in shells that aren't named, such as most elements' outer s, or in no orbital, as between the atoms. Most metals' empty p shells aren't projected on, so their neighbours' counts and shares take in part of that weight.", "These states are calculated without spin–orbit coupling, which would split In 5p."], "values": {"filled_shells": {"Ag 4d": {"electrons_per_atom": 9.8, "centre_eV": -5.17, "lower_mark_eV": -6.1, "upper_mark_eV": -4.1}, "In 5s": {"electrons_per_atom": 1.3, "centre_eV": -5.5, "lower_mark_eV": -8.6, "upper_mark_eV": -1.2}, "In 5p": {"electrons_per_atom": 2.2, "centre_eV": -3.47, "lower_mark_eV": -7.4, "upper_mark_eV": -0.6}}, "states_at_the_fermi_level_per_eV_per_atom": 0.29, "mean_states_per_eV_per_atom_in_ranges_from_the_fermi_level": {"−1.5 to 0 eV": 0.31, "−0.3 to 0 eV": 0.32, "0 to 0.3 eV": 0.28, "0 to 1.5 eV": 0.31}, "shares_at_the_fermi_level_percent": {"In 5p": 58, "In 5s": 19, "Ag 4d": 8, "the rest": 15}, "states_at_the_fermi_level_per_eV_per_atom_of_its_element": {"Ag 4d": 0.048, "In 5s": 0.11, "In 5p": 0.33}}, "structure": {"cell": {"a": 11.882, "b": 3.005, "c": 4.951, "beta": 109.21}, "sites": [["Ag", "4i", 0.146, 0, 0.3188], ["In", "4i", 0.3925, 0, 0.2048]], "relaxed_in": "r²SCAN", "starting_structure": "a calculated one from the Alexandria database"}, "ground_state": {"method": "r²SCAN", "program": "our DFT code", "energy_above_hull_meV_per_atom": 51, "magnetic_order": "none"}, "notes_on_the_results": {"notes": ["Within 1.5 eV of the Fermi level the density of states, per eV and atom and averaged over about 0.1 eV, is highest (0.34) at +0.65 eV. Within 1.5 eV of the Fermi level it is lowest (0.27) at +0.35 eV.", "The remaining notes are on the crystal's structure and ground state.", "Another structure of this formula, one from Alexandria in space group Pnma, lies 15 meV per atom below the crystal."]}, "run_times": {"this_property": ["Our DFT code, r²SCAN single point with density of states (4 atoms, 1,152 k-points, 7,406-point k-mesh for the density of states): 14 s on 16 vCPUs (AMD EPYC)."]}}